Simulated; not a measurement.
{"title": "K dissolved in orthorhombic MoN", "series": ["Guests in orthorhombic MoN, on the Mo site", "K in conducting nitrides, on a metal's site"], "method": "Plane-wave PAW DFT in our DFT code, in a neutral periodic cell of the ideal crystal, of fixed size, at 0 K, with no zero-point energy or spin–orbit coupling. The learned potential PET-OMat-S 1.0 proposed starting structures, and gives none of the values. r²SCAN relaxed them with quicker settings: a 2×2×2 k-mesh, a smearing of 0.2 eV, coarser grids, larger cores for a host's late metals, and plane waves that fade out around 390 eV. r²SCAN's energies are single points at those structures, on a 7×7×6 mesh (interpolated from a coarser one) with that cutoff at 510 eV and a search for lower electronic and magnetic states, and are extrapolated from a smearing of 0.1 eV to none. PBEsol, RPBE and optB86b-vdW gave single points on the coarse mesh, with spin only where r²SCAN has moments and with those structures stretched to each one's own lattice, and take r²SCAN's correction for the mesh.", "definitions": "A solution energy is that of putting one guest atom in the crystal, and is positive where that costs energy. The guest comes from body-centred cubic K. A removed host atom goes to a reservoir at either of two limits. Each is where the host meets that pure element (body-centred cubic Mo; N₂ gas) or, if that comes first, where the other element's vacancies cost nothing. Each method has its own limits, which are named as in r²SCAN. These are outer bounds, which ignore antisites, the host's other compounds and any that the guest would form. A relaxation volume is by how much the defect would swell the crystal at a fixed shape (which the bulk modulus also assumes), from the cell's pressure. The strain energy is roughly what that swelling would take off the solution energy, and hasn't been taken off. A route's highest saddle includes the making of any vacancy, and so is its activation energy in equilibrium, along its easiest direction. Routes and sites that aren't listed aren't compared, and may be lower.", "known_errors": "These solution energies haven't been checked against measurements. In compounds, activation energies were on average 51% off the measured ones, and 9 of 10 were too high. That misses our mark for the values. In tests, a final mesh 1.6 times as dense moved 9 solution energies by 0.03 eV on average (0.9% of their size, and 0.06 eV at most). Cells of twice the size moved 15 solution energies by 0.05 eV on average (1.4% of their size, and 0.19 eV at most). VASP in our DFT code's place moved 9 solution energies by 0.01 eV on average (0.3% of their size, and 0.03 eV at most).", "doubts": ["Some of these results are doubtful; see the notes after them."], "host": {"name": "orthorhombic MoN", "structure": "MnP type, a distortion of the NiAs stacking, as a model of the hexagonal δ phase, which is unstable at 0 K in r²SCAN", "space_group": "Pnma (62)", "r²SCAN lattice constants, Å": [5.619, 2.854, 5.016], "r²SCAN bulk modulus, GPa": 355, "supercell": "96 sites, at least 10.24 Å from their images", "formation energy, eV per atom": {"r²SCAN": -0.51, "PBEsol": -0.61, "RPBE": -0.22, "optB86b-vdW": -0.59}, "r²SCAN mean Bader charges, e": {"Mo": 1.48, "N": -1.48}, "r²SCAN chemical potentials, in eV from the pure elements'": {"Mo-rich": {"Mo": 0.0, "N": -1.03}, "N-rich": {"Mo": -1.03, "N": 0.0}}}, "sites": {"on the Mo site": {"solution energy, eV": {"against pure Mo": {"r²SCAN": 4.28, "PBEsol": 4.24, "RPBE": 4.27, "optB86b-vdW": 4.02}, "Mo-rich": {"r²SCAN": 4.28, "PBEsol": 4.24, "RPBE": 4.27, "optB86b-vdW": 4.02}, "N-rich": {"r²SCAN": 3.25, "PBEsol": 3.17, "RPBE": 3.83, "optB86b-vdW": 2.94}}, "agreement": "r²SCAN, PBEsol, RPBE and optB86b-vdW put its value against pure Mo from 4.02 to 4.28 eV, a spread of 6% of r²SCAN's value.", "in r²SCAN": {"guest's nearest atoms' distances, Å": {"N": [2.32, 2.33, 2.36, 2.36, 2.37, 2.42], "Mo": [2.79, 2.84, 2.93, 2.94, 2.95, 2.96]}, "guest's Bader charge, e": 0.61, "guest's Bader volume, Å³": 11.3, "guest's moment, μB": 0.0, "relaxation volume, Å³": 7.5, "those distances in the perfect crystal, Å": {"N": [2.15, 2.18, 2.18, 2.18, 2.18, 2.22], "Mo": [2.65, 2.65]}, "guest's distance from the site, Å": 0.15, "largest move of a host atom, Å": 0.29, "strain energy of the fixed cell, eV": 0.06, "atoms around the guest (x y z from it, Å)": "N 1.50 -1.53 -0.90; N 1.50 1.54 -0.90; N -1.43 0.01 -1.88; N -1.52 1.54 0.95; N -1.53 -1.54 0.95; N 1.64 0.00 1.78; Mo -2.78 0.00 -0.15; Mo 2.84 0.00 -0.16; Mo 0.08 -1.54 2.49; Mo 0.08 1.55 2.49; Mo 0.08 -2.95 0.12; Mo 0.08 2.96 0.12; Mo 0.09 1.51 -2.66; Mo 0.09 -1.49 -2.68; N -1.24 -2.84 -1.62; N -1.24 2.85 -1.61"}}}, "compared": {"Mo-rich": {"each route's highest saddle over the guest on its lowest site, or in a pair with a vacancy where that lies lower, eV": {"by Mo vacancies": {"r²SCAN": 2.97, "PBEsol": 3.59, "RPBE": 2.9, "optB86b-vdW": 3.41}}, "such a pair's depth under the lowest site, with its vacancy paid for and with no clusters, eV": {"on Mo sites": {"r²SCAN": -0.05, "PBEsol": -0.43, "RPBE": 0.34, "optB86b-vdW": -0.38}}}, "N-rich": {"each route's highest saddle over the guest on its lowest site, or in a pair with a vacancy where that lies lower, eV": {"by Mo vacancies": {"r²SCAN": 2.92, "PBEsol": 3.16, "RPBE": 2.9, "optB86b-vdW": 3.03}}, "such a pair's depth under the lowest site, with its vacancy paid for and with no clusters, eV": {"on Mo sites": {"r²SCAN": 0.97, "PBEsol": 0.64, "RPBE": 0.78, "optB86b-vdW": 0.7}}}}, "notes_on_the_results": {"doubts": ["With the quicker settings the perfect supercell distorts by itself, and gains 0.07 eV. Its defects may distort it differently, so their energies are uncertain by about that much.", "The route by Mo vacancies has doubts, which its own record lists."]}, "run_times": ["r²SCAN relaxation of the perfect supercell, in our DFT code (96 atoms): 48 s on 16 vCPUs (AMD EPYC).", "r²SCAN single points at the full cutoff, on the fine mesh with a search for lower electronic states, and on the coarse mesh, in our DFT code (96 atoms): 607 s on 16 vCPUs (AMD EPYC).", "single points in PBEsol, RPBE, optB86b-vdW, in our DFT code (96 atoms): 63 s on 8 vCPUs (AMD EPYC).", "relaxations of a reference crystal or molecule in each functional, in our DFT code, 8 runs (1 to 8 atoms): 6 to 66 s each on 8 vCPUs (AMD EPYC).", "a search for single sites' forms with the learned potential PET-OMat-S 1.0, which only proposes structures (96 atoms): 39 s on 4 vCPUs (Intel Xeon).", "r²SCAN relaxations of one site, in our DFT code (96 atoms): 108 s on 8 vCPUs (AMD EPYC 9755).", "r²SCAN single points at the full cutoff, on the fine mesh with a search for lower electronic states, and on the coarse mesh, in our DFT code (96 atoms): 32 s on one H100.", "single points in PBEsol, RPBE, optB86b-vdW, in our DFT code (96 atoms): 10 s on one H100."]}